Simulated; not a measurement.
{"formula": "Mg10Si3O14(OH)4", "space_group": "Pnnm", "property": "the elastic constants, and the bulk, shear and Young's moduli", "method": {"name": "small strains, starting from the crystal as relaxed in RPBE", "program": "our DFT code", "run_in": "RPBE", "as_run": ["Our DFT code strained the relaxed crystal, in RPBE."], "in_general": "The cell is strained slightly along each independent direction, its atoms are relaxed, and the elastic constants are read from the stresses, in the ground state's own method and magnetic order. The moduli are Hill's means for a dense polycrystal at 0 K. They say how a perfect crystal gives at first, and nothing of when it yields or breaks. Our DFT code, VASP or ABINIT gives the forces and stresses, and our own scripts fit the constants to them. Outside our DFT code they also relax the atoms, and they correct VASP's stress for its cutoff."}, "notes": ["Our DFT code strained the relaxed crystal, in RPBE."], "values": {"bulk_modulus_in_GPa": 125, "shear_modulus_in_GPa": 80, "Young's_modulus_in_GPa": 198}, "structure": {"cell": {"a": 5.221, "b": 14.28, "c": 8.91}, "sites": [["Mg", "4e", 0, 0, 0.3415], ["Mg", "4f", 0, 0.5, 0.3217], ["Mg", "4g", 0.3289, 0.1747, 0], ["Mg", "8h", 0.1587, 0.8231, 0.1764], ["H", "8h", 0.0791, 0.1927, 0.3977], ["Si", "2a", 0, 0, 0], ["Si", "4g", 0.0143, 0.3769, 0], ["O", "4g", 0.008, 0.2597, 0], ["O", "4g", 0.2906, 0.5861, 0], ["O", "4g", 0.3035, 0.9211, 0], ["O", "8h", 0.0185, 0.2476, 0.3414], ["O", "8h", 0.1434, 0.073, 0.1444], ["O", "8h", 0.1673, 0.4136, 0.1556]], "relaxed_in": "RPBE", "starting_structure": "a published one from the Crystallography Open Database, whose coordinates are uncertain"}, "notes_on_the_results": {"notes": ["Elastic constants in GPa (atoms relaxed under strains of about 1%, x along a and y in the plane of a and b): C₁₁ = 231, C₁₂ = 52.8, C₁₃ = 82.0, C₂₂ = 260, C₂₃ = 61.5, C₃₃ = 242, C₄₄ = 72.5, C₅₅ = 80.0, C₆₆ = 71.3.", "A polycrystal, by Hill's mean: bulk modulus 125 GPa, shear modulus 79.9 GPa, Young's modulus 198 GPa, Poisson's ratio 0.24."]}, "run_times": {"this_calculation": ["Our DFT code, RPBE relaxation in a fixed cell for the elastic constants, 7 runs (70 atoms, 30 k-points): from 12 s (1 step) to 46 s (5 steps) on 16 vCPUs, summing to 3.8 min."]}}